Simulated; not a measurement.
{"formula": "HfNbZn2", "space_group": "P4/mmm", "property": "Bader charges", "method": {"name": "r²SCAN, with Bader's analysis of the density", "program": "our DFT code", "known_error": "In our tests on over 100 crystals, our DFT code's and VASP's mean charges of an element differed by 0.01 e in the median, and by about 0.3 e at most, in perchlorates, where our DFT code's match a calculation with all the electrons."}, "notes": ["A Bader charge is not an oxidation state: in a salt it's usually smaller, and in an alloy it also counts how the atoms share the space.", "Our own script averages the atoms' charges, and gives any maximum of the density on a bond between two like atoms of a non-metal or metalloid to those atoms.", "Electrons between the atoms, as in an electride, count as an atom's unless the density has a maximum there.", "The values leave out spin–orbit coupling."], "structure": {"cell": {"a": 4.138, "c": 3.911}, "sites": [["Hf", "1a", 0, 0, 0], ["Nb", "1c", 0.5, 0.5, 0], ["Zn", "2e", 0, 0.5, 0.5]], "relaxed_in": "r²SCAN", "starting_structure": "a calculated one from the Alexandria database"}, "values": {"mean_charges_e": {"Hf": 1.2, "Nb": 0.32, "Zn": -0.76}, "mean_basin_volumes_Å3": {"Hf": 15.1, "Nb": 17.8, "Zn": 17.0}}, "ground_state": {"method": "r²SCAN", "program": "our DFT code", "energy_above_hull_meV_per_atom": 52, "magnetic_order": "none"}, "run_times": {"this_property": ["Our DFT code, r²SCAN single point with Bader charges (4 atoms, 3,168 k-points): 21 s on 4 vCPUs (AMD EPYC)."]}}